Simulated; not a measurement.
{"material": "amorphous Ti₃₈Nb₂₉Si₁₇Al₁₆ oxide", "nominal_atomic_percent": {"Al": 5.22, "Nb": 9.46, "O": 67.37, "Si": 5.55, "Ti": 12.4}, "how_its_cells_were_made": "The learned potential PET-MAD-S 1.6 cooled 6 melts of about 100 atoms (starting temperature 3400 to 4000 K) at 75 to 89 K/ps, with its pressure corrected to DFT's, to 45% of their starting temperature, and then to 300 K in a few ps. VASP, in r²SCAN+rVV10 without spin, then relaxed each glass's atoms and volume at 0 K. Springs kept the hot anions from pairing. So fast a quench leaves more disorder than a real glass has, and the composition may really crystallise or unmix.", "cell": "Number 5 of 6. One cell's values scatter about the glass's.", "atoms_in_the_cell": {"Al": 5, "Nb": 9, "O": 66, "Si": 6, "Ti": 12}, "structure": {"method": "A learned potential's quench, last relaxed in r²SCAN+rVV10 by our DFT code.", "cubic_cell_side_angstrom": 10.682, "positions_angstrom": {"Al": [[3.27, 1.5, 8.03], [6.62, 0.82, 9.96], [4.56, 9.66, 3.33], [1.72, 0.45, 2.78], [1.96, 8.04, 2.81]], "Nb": [[1.6, 6.41, 6.02], [10.58, 9.18, 7.28], [5.91, 6.0, 8.5], [9.72, 4.13, 2.05], [9.24, 0.98, 3.68], [7.69, 8.53, 4.87], [3.83, 3.99, 6.38], [7.39, 9.25, 1.72], [2.43, 5.46, 9.47]], "O": [[10.65, 5.82, 6.76], [9.14, 5.84, 9.91], [10.66, 2.27, 5.14], [9.84, 3.53, 0.28], [6.5, 0.25, 8.28], [8.53, 4.29, 5.53], [1.31, 0.85, 1.06], [4.28, 5.96, 9.46], [5.86, 2.89, 2.37], [8.94, 8.6, 3.21], [3.11, 4.36, 3.14], [8.56, 6.7, 4.65], [1.77, 3.72, 9.49], [8.92, 8.25, 0.48], [8.27, 0.28, 2.32], [0.07, 4.9, 3.6], [2.63, 4.94, 0.72], [8.89, 2.81, 3.07], [6.84, 9.31, 6.45], [9.53, 8.6, 5.94], [3.43, 2.45, 1.27], [5.09, 5.29, 1.61], [2.62, 5.45, 7.53], [7.59, 4.6, 1.13], [3.22, 6.96, 2.38], [4.97, 0.75, 10.49], [4.65, 0.72, 3.41], [0.13, 0.12, 3.41], [1.55, 8.0, 6.94], [1.97, 4.38, 5.46], [9.97, 7.83, 8.58], [6.92, 7.4, 1.74], [4.24, 8.85, 4.86], [0.84, 10.65, 6.46], [1.22, 6.78, 9.9], [4.24, 2.99, 7.91], [2.67, 9.66, 2.95], [2.97, 9.7, 0.2], [7.68, 6.33, 7.23], [0.62, 9.69, 9.83], [0.62, 8.03, 1.64], [3.93, 10.61, 7.58], [9.04, 4.14, 8.21], [1.01, 7.32, 4.21], [4.9, 7.68, 7.22], [6.72, 4.93, 3.67], [9.26, 10.41, 7.95], [0.85, 3.3, 1.98], [6.2, 7.18, 5.04], [4.46, 3.08, 4.96], [3.55, 6.36, 5.35], [6.62, 4.52, 9.24], [5.03, 8.99, 9.56], [2.26, 1.9, 3.63], [6.53, 9.37, 3.61], [6.85, 7.13, 9.64], [5.19, 9.42, 1.59], [9.39, 6.08, 1.92], [7.25, 10.1, 0.12], [7.7, 2.15, 10.0], [2.38, 2.07, 6.6], [7.91, 2.01, 6.73], [8.37, 0.03, 5.06], [10.64, 2.19, 7.61], [5.55, 5.03, 6.61], [2.25, 1.21, 9.47]], "Si": [[4.58, 9.91, 0.15], [6.32, 4.41, 2.19], [4.67, 7.51, 5.6], [3.52, 5.45, 1.98], [0.85, 1.59, 6.41], [1.78, 10.68, 10.42]], "Ti": [[0.01, 8.07, 10.58], [7.85, 0.22, 7.0], [1.51, 3.63, 3.85], [4.25, 2.37, 3.11], [5.24, 9.5, 7.85], [9.3, 3.1, 6.71], [9.28, 6.12, 8.04], [9.92, 7.01, 3.4], [7.9, 6.65, 0.41], [7.18, 5.39, 5.35], [1.95, 2.81, 0.48], [8.3, 3.77, 9.91]]}}, "density": {"method": "The volume that VASP's r²SCAN+rVV10 gave after the learned potential's quench.", "known_error": "It was 4% from the measured density (root mean square) in 45 oxide glasses and dense films.", "g_per_cm3": 3.77}, "thermal_conductivity": {"method": "Calculated by the harmonic theory of Allen and Feldman, in r²SCAN+rVV10 without spin, by our plane-wave PAW DFT code. That relaxed the cell's atoms again at its volume, to 0.003 eV/Å, and found its force constants by perturbation theory, at 500 eV and Γ. They were interpolated to 4×4×4 wavevectors, with the long-ranged forces of the Born charges. A mode's diffusivity sums its couplings to the others by the heat flux, and we gave that sum's delta function a Gaussian's standard deviation of 1.3 meV, which is four spacings of the lower half of the modes. The modes have Bose–Einstein statistics, and the structure is frozen at every temperature. Anharmonicity, the long free paths of sound waves, any electrons' heat and a film's interfaces are left out.", "known_error": "It usually reads low, and it failed its check on films. For about 55 bulk oxide glasses at room temperature, it gave a median 0.8 of the measured value, and 0.65 to 1.1 for eight in ten. About a quarter of those were measured as diffusivities, which we multiplied by our own heat capacities. For 19 oxide and nitride films the median was 0.8 too, but that range was 0.5 to 1.6, and it predicted the changes between one laboratory's films no better than assuming none. In–Zn and In–Ga–Zn oxides read 0.45 to 0.75, and no oxide of Hf or Zr could be checked. Other temperatures are nearly unchecked, and the cold values can be much lower still, as Si₃N₄'s was at 100 K.", "at_300_k_w_per_m_k": 0.952, "along_x_y_and_z_at_300_k_w_per_m_k": [0.905, 0.945, 1.01], "by_temperature_w_per_m_k": {"100 K": 0.458, "150 K": 0.646, "200 K": 0.781, "250 K": 0.88, "300 K": 0.952, "400 K": 1.05, "500 K": 1.1, "600 K": 1.14}}, "dielectric_response": {"method": "Perturbation theory in r²SCAN+rVV10 by our DFT code, on a shifted 2×2×2 mesh, with the ions' part from the harmonic modes at Γ. One soft mode can dominate that part in a cell.", "known_error": "These weren't themselves checked against measurements. In 356 oxide cells both constants were a median 2% above those of a method in VASP, whose static constant erred by about 25% against measured oxides. That one was 1.6 to 1.8 times too high for five of nine films with much La or Zr, and only 0.4 to 0.6 of the four highest measured constants, those of Nb₂O₅, SrTa₂O₆, LaLuO₃ and a bismuth borate.", "electronic_dielectric_constant": 4.18, "static_dielectric_constant": 19.3, "mean_born_charges_e": {"Al": 3.34, "Nb": 5.96, "O": -2.28, "Si": 3.68, "Ti": 4.82}}, "run_times": ["r²SCAN+rVV10 relaxation, perturbation theory with a field and Allen–Feldman sums in our DFT code (98 atoms): 490 s on 16 vCPUs (AMD EPYC)."]}